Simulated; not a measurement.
{"formula": "Ba2In2O5", "space_group": "Ima2", "property": "surface energy and band edges", "of": {"face": "(1 0 1)", "terminations": ["In, with BaO2 at 0.66 Å beneath it as cut", "Ba, with O at 0.30 Å beneath it as cut"]}, "method": {"name": "r²SCAN on a slab", "program": "dft"}, "notes": ["The cut breaks 14.7 Ba–O (2.77 to 3.19 Å) and 7.3 In–O (2.09 to 2.32 Å) bonds per nm², for the two new faces together.", "The slab's two sides differ, so its energy and stress are their means, and any pair of numbers is in the order of the terminations.", "The slab is bare and stoichiometric. A learned potential (PET-OMat) chose its cut.", "The remaining notes are on the crystal's structure and ground state.", "The gap of an oxide of Zn, Cd, In or tetravalent Sn in r²SCAN is often half the real one."], "caution": "Some of these results are doubtful; see the notes after them.", "values": {"mean_surface_energy_J_per_m2": null, "ionisation_energy_eV": null, "electron_affinity_eV": null}, "structure": {"cell": {"a": 16.709, "b": 6.135, "c": 5.983}, "sites": [["Ba", "8c", 0.1089, 0.0152, 0], ["In", "4a", 0, 0, 0.4952], ["In", "4b", 0.25, 0.5632, 0.0263], ["O", "4b", 0.25, 0.6332, 0.3686], ["O", "8c", 0.008, 0.7459, 0.2488], ["O", "8c", 0.1371, 0.0537, 0.4741]], "relaxed_in": "r²SCAN", "starting_structure": "a calculated one from the Materials Project", "slab": {"atoms": 54, "thickness_A": 16.9, "surface_cell": {"a": 6.13, "b": 9.39, "gamma": 109.1}}}, "ground_state": {"method": "r²SCAN", "program": "dft", "energy_above_hull_meV_per_atom": 1, "magnetic_order": "none"}, "notes_on_the_results": {"notes": ["As cut, the slab has an electric field inside, from a polar cut or from charge that passes between its sides, and it wasn't relaxed. Another termination of this face needn't have one. Such a field tilts a slab's levels, and makes its energy depend on its thickness. So its figures are unreliable, and none is given as a value.", "The remaining notes are on the crystal's structure and ground state.", "Learned potentials relaxed some other structures of this formula and put them higher, and DFT didn't calculate them, so one may still be lower."], "on_the_method": {"known_error": "None applies, since it gives no value."}}, "run_times": {"this_property": ["The learned potential PET-OMat, screening and relaxations of candidate slabs, 4 runs (at most 128 atoms): from 70 s (1 face) to 6.7 min (12 faces) on 16 vCPUs (AMD EPYC), summing to 12 min.", "r²SCAN single point, 23 runs: from 18 s (36 atoms, 40 k-points) to 11 min (90 atoms, 42 k-points, cell with vacuum) on 16 vCPUs, summing to 64 min.", "r²SCAN single point, 4 runs (18 atoms): from 12 s (48 k-points) to 33 s (108 k-points) on 4 vCPUs (AMD EPYC), summing to 83 s.", "r²SCAN single point, 2 runs (108 atoms, cell with vacuum): 8.3 min (30 k-points) and 12 min (36 k-points) on 32 vCPUs (AMD EPYC).", "r²SCAN relaxation in a fixed cell, 4 runs (cell with vacuum): from 3.2 min (54 atoms, 4 k-points, 11 steps) to 24 min (90 atoms, 9 k-points, 8 steps) on 16 vCPUs (AMD EPYC), summing to 43 min.", "r²SCAN single point with band energies, 2 runs (cell with vacuum): 8.6 min (108 atoms, 6 k-points, bands at 14 k-points) and 12 min (90 atoms, 12 k-points, bands at 17 k-points) on 16 vCPUs (AMD EPYC).", "r²SCAN single point with band energies, 2 runs (18 atoms, bands at 1 k-point): 10 s (32 k-points) and 13 s (64 k-points) on 4 vCPUs (AMD EPYC).", "HSE06 single point, 2 runs: 3.2 min (18 atoms, 64 k-points) and 31 min (54 atoms, 4 k-points, cell with vacuum) on 16 vCPUs.", "HSE06 single point (72 atoms, 4 k-points, cell with vacuum): 26 min on 32 vCPUs (AMD EPYC).", "Together these used 71 vCPU-hours.", "These runs were for 6 cuts of its faces together."]}}